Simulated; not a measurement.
{"formula": "Sc6RhAg", "space_group": "I4/mmm", "property": "altermagnetism and spin splitting", "method": {"name": "r²SCAN", "program": "dft", "known_error": "Its classing of a given order agreed with a second analysis for all 137 antiferromagnets in our tests, so it is as sure as the calculated order and structure."}, "notes": ["The remaining notes are on the crystal's structure and ground state.", "r²SCAN can give a metal moments that are too large, or that the real one lacks, and can choose the wrong order."], "values": {"is_altermagnet": false, "largest_spin_moment_within_a_sphere_μB": 0.71}, "structure": {"cell": {"a": 4.727, "c": 15.54}, "sites": [["Sc", "4e", 0, 0, 0.2483], ["Sc", "8g", 0, 0.5, 0.1033], ["Rh", "2a", 0, 0, 0], ["Ag", "2b", 0, 0, 0.5]], "relaxed_in": "r²SCAN", "starting_structure": "a calculated one from the Alexandria database"}, "ground_state": {"method": "r²SCAN", "program": "dft", "energy_above_hull_meV_per_atom": 82, "magnetic_order": "antiferromagnetic"}, "notes_on_the_results": {"notes": ["In the calculated order, spins are parallel out to 7.47 Å, and opposed in all of the Sc1–Sc1 pairs at 7.72 Å and in all at 7.82 Å. That leaves out the Sc atoms with smaller moments. An element's sites are numbered as they come in the structure. The real crystal's pattern can be another.", "It isn't an altermagnet, since a translation takes one spin's atoms to the other's, which makes the two spins' bands the same at every k-point. None of the orders that were searched is one."]}}